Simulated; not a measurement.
{"reaction": "SnH2(NMe3) → SnH2 + NMe3", "what": "Loss of NMe3 from dihydrido(trimethylamine)tin as a neutral molecule, in the gas", "ligands": {"NMe3": "trimethylamine"}, "about": "Each species is calculated as one uncharged molecule in vacuum, in its lowest form found, whatever its form in a real solid, liquid or vapour. Molecules are chosen to fill series, and some have never been made.", "series": ["Loss of NMe3 from MH2(NMe3) as a neutral molecule, in the gas", "Loss of L from SnH2L as a neutral molecule, in the gas"], "method": {"program": "The DFT code, in Gaussian basis sets, with all electrons and scalar relativity (X2C).", "structures": "Shapes, conformers and spins were searched with the learned potential OrbMol-v2. The lowest few of each spin were then relaxed in PBE0-D3(BJ), which also gave the harmonic vibrations. That used x2c-TZVPPall on C and H, and the energies' basis on other atoms.", "energies": "Single points on those structures, each with a search for lower electronic states, in x2c-TZVPPall (quadruple zeta from K on) with added diffuse functions, and with no counterpoise correction. Open shells are unrestricted, and so is a singlet where that lowers it. Each species has the spin that is lowest in ωB97M-V, which is the main method. ωB97M(2) is a double hybrid.", "CCSD(T)": "On restricted Hartree–Fock orbitals, in x2c-TZVPPall, plus MP2's change on going to x2c-QZVPPall with added diffuse functions. Hf to Hg instead have cc-pwCVTZ-PP and cc-pwCVQZ-PP, with core potentials. The valence is correlated, with any shells just under it, and the rest is frozen. It isn't extrapolated to a complete basis.", "thermal_terms": "An ideal gas at 1 bar, of rigid rotors with PBE0-D3(BJ)'s unscaled harmonic vibrations. The entropy of modes under about 100 cm⁻¹ is damped by Grimme's formula. Only one conformer counts, so entropies and free energies of floppy molecules are rough. All the methods share these terms, and the spin–orbit shift.", "charges_and_bond_orders": "Intrinsic charges and spin populations come from the DFT code's own form of intrinsic atomic orbitals, and bond orders are Wiberg–Mayer indices in similar orbitals.", "spin_orbit_coupling": "Its shift is that of self-consistent two-component PBE0, in a triple-zeta basis with spin–orbit core potentials on heavy atoms. A light degenerate radical has its first-order lowering instead, and a free F, Cl or Br atom has its hydride's shift plus that lowering (an atom's from the DFT code's built-in PBE atom)."}, "check_against_measurements": "This reaction counts as unchecked, as the check had too few cases like it. On 25 measured binding enthalpies of neutral ligands (mostly CO on transition metals, and amines and ethers on group 13), ωB97M-V is off by a mean of 13 kJ/mol (12%), and misses the marks that were set beforehand.", "check_of_the_search": "Of 139 random reactions that were searched again, with 2.5 times the effort and other random starts, 0 of 263 species and 2 of 32 saddles came out over 4 kJ/mol lower. The largest fall in a barrier was 41 kJ/mol (13%). The reaction enthalpies moved by a mean of 0.1 kJ/mol (0.04%). That leaves out 1 whose repeat hadn't ended.", "products_less_reactants": {"enthalpy_at_298_K_kJ_per_mol": {"ωB97M-V": 102.2, "PBE0-D3(BJ)": 102.9, "r²SCAN-D4": 108.0, "ωB97M(2)": 107.2, "CCSD(T)": 105.7}, "agreement": "The 5 values agree on its sign. They span 6 kJ/mol, or 6% of ωB97M-V's.", "its_parts_kJ_per_mol": {"ωB97M-V electronic energy": 113.6, "spin–orbit shift": -0.9, "PBE0-D3(BJ) zero-point energy": -13.2, "heating to 298 K": 2.8}, "PBE0-D3(BJ)_entropy_at_298_K_J_per_mol_K": 146, "ωB97M-V_Gibbs_energy_at_1_bar_kJ_per_mol": {"298 K": 59, "500 K": 29, "700 K": 1}, "D3(BJ)_dispersion's_part_of_PBE0's_value_kJ_per_mol": 14.6}, "the_broken_bond_in_PBE0-D3(BJ)": {"ligand": "NMe3", "distances_Å": {"Sn–N": 2.379}, "bond_order": 0.42, "relaxed_force_constant_N_per_m": 82, "ligand's_intrinsic_charge_e": 0.25, "ligand's_Bader_charge_e": 0.1, "electronic_energy_to_part_the_unrelaxed_fragments_kJ_per_mol": 117, "their_relaxation_afterwards_kJ_per_mol": {"the rest": 0, "the ligand": -3}}, "ceilings_on_the_rate": {"method": "A rough ceiling, as no path was searched: the equilibrium constant, times the rate at which the two products would rejoin if every collision of hard spheres 5 Å across did so, and at most kT/h. A barrier to rejoining, a change of spin or the need to line up makes the real rate lower, perhaps by powers of ten. It's the forward rate alone, in the high-pressure limit, so a small molecule at a reactor's pressure can be far slower, and a surface far faster. The rates aren't checked against measurements, and an error of 10 kJ/mol changes one 8-fold at 300 °C. The methods share their entropies, whose error can be tenfold too, and isn't in the spread.", "200 °C": {"log10_of_the_rate_per_s": {"ωB97M-V": 6.2, "PBE0-D3(BJ)": 6.1, "r²SCAN-D4": 5.5, "ωB97M(2)": 5.6, "CCSD(T)": 5.8}, "spread_across_methods_in_powers_of_ten": 0.6, "in_ωB97M-V": {"set_by": "the products' parting", "ΔH_kJ_per_mol": 100, "log10_of_the_prefactor_of_exp(−ΔH/RT)_per_s": 17.2}}, "300 °C": {"log10_of_the_rate_per_s": {"ωB97M-V": 8.1, "PBE0-D3(BJ)": 8.0, "r²SCAN-D4": 7.5, "ωB97M(2)": 7.6, "CCSD(T)": 7.7}, "spread_across_methods_in_powers_of_ten": 0.5, "in_ωB97M-V": {"set_by": "the products' parting", "ΔH_kJ_per_mol": 99, "log10_of_the_prefactor_of_exp(−ΔH/RT)_per_s": 17.1}}, "400 °C": {"log10_of_the_rate_per_s": {"ωB97M-V": 9.4, "PBE0-D3(BJ)": 9.3, "r²SCAN-D4": 8.9, "ωB97M(2)": 9.0, "CCSD(T)": 9.1}, "spread_across_methods_in_powers_of_ten": 0.4, "in_ωB97M-V": {"set_by": "the products' parting", "ΔH_kJ_per_mol": 98, "log10_of_the_prefactor_of_exp(−ΔH/RT)_per_s": 17.0}}}, "species": [{"species": "SnH2(NMe3)", "name": "dihydrido(trimethylamine)tin", "formula": "C3H11NSn", "spin": "singlet", "starts_relaxed": {"by the learned potential": 40, "by DFT, until clearly higher": 1}, "in_PBE0-D3(BJ)": {"bonds_to_the_centre": [{"ligand": "H", "count": 2, "distances_Å": {"Sn–H": 1.782}, "bond_order": 0.95, "relaxed_force_constant_N_per_m": 164, "ligand's_intrinsic_charge_e": -0.2}, {"ligand": "NMe3", "count": 1, "distances_Å": {"Sn–N": 2.379}, "bond_order": 0.42, "relaxed_force_constant_N_per_m": 82, "ligand's_intrinsic_charge_e": 0.25}], "angles_degrees": {"H–Sn–H": [92], "H–Sn–N": [85, 86]}, "centre's_charge_e": {"intrinsic": 0.14, "Bader": 0.79}, "dipole_moment_D": 4.45, "highest_filled_level_eV": -5.5, "orbital_gap_eV": 4.81, "zero_point_energy_kJ_per_mol": 354.6, "entropy_at_298_K_J_per_mol_K": 371, "strongest_harmonic_infrared_bands_[cm⁻¹,km/mol]": [[556, 89], [763, 80], [1500, 64], [1673, 863], [3020, 119]], "atoms_Å": "Sn 0.000 0.000 0.000; H 0.568 0.362 -1.650; H -1.487 0.955 -0.233; C -2.195 -2.251 -0.031; N -1.215 -1.781 -1.008; C -1.892 -1.332 -2.224; C -0.262 -2.843 -1.325; H -2.768 -3.096 -0.431; H -2.878 -1.439 0.214; H -1.682 -2.566 0.878; H -2.573 -0.519 -1.978; H -2.454 -2.159 -2.679; H -1.153 -0.959 -2.931; H -0.774 -3.706 -1.768; H 0.478 -2.465 -2.030; H 0.249 -3.159 -0.416"}}, {"species": "SnH2", "name": "tin dihydride", "formula": "H2Sn", "spin": "singlet", "spins_tried": ["singlet", "triplet"], "starts_relaxed": {"by the learned potential": 18, "by DFT, until clearly higher": 6}, "in_PBE0-D3(BJ)": {"bonds_to_the_centre": [{"ligand": "H", "count": 2, "distances_Å": {"Sn–H": 1.774}, "bond_order": 0.97, "relaxed_force_constant_N_per_m": 176, "ligand's_intrinsic_charge_e": -0.16}], "angles_degrees": {"H–Sn–H": [91]}, "centre's_charge_e": {"intrinsic": 0.32, "Bader": 0.84}, "dipole_moment_D": 0.67, "highest_filled_level_eV": -6.62, "orbital_gap_eV": 3.63, "zero_point_energy_kJ_per_mol": 25.4, "entropy_at_298_K_J_per_mol_K": 230, "strongest_harmonic_infrared_bands_[cm⁻¹,km/mol]": [[786, 76], [1730, 846]], "atoms_Å": "Sn 0.000 0.000 0.000; H 1.169 0.105 -1.330; H 1.075 -1.102 0.882"}}, {"species": "NMe3", "name": "trimethylamine", "formula": "C3H9N", "smiles": "CN(C)C", "spin": "singlet"}], "run_times": ["search over shapes, conformers and spins, with the learned potential OrbMol-v2, 3 runs (3 to 16 atoms): 14 to 84 s each on 4 vCPUs (AMD EPYC).", "PBE0-D3(BJ) relaxations and vibrations, in the DFT code (16 atoms): 92 s on 8 vCPUs (AMD EPYC).", "single points in four functionals, with PBE0's charges and bond orders, in the DFT code (16 atoms): 127 s on 8 vCPUs (AMD EPYC).", "PBE0-D3(BJ) relaxations and vibrations, in the DFT code, 2 runs (3 to 13 atoms): 19 to 38 s each on 4 vCPUs (AMD EPYC).", "single points in four functionals, with PBE0's charges and bond orders, in the DFT code, 2 runs (3 to 13 atoms): 17 to 40 s each on 4 vCPUs (AMD EPYC).", "PBE0 single points without and with spin–orbit coupling, in the DFT code, 3 runs (3 to 16 atoms): 4 to 12 s each on 4 vCPUs (AMD EPYC).", "CCSD(T) in a triple-zeta basis, and MP2 in a quadruple-zeta one, in the DFT code (16 atoms): 79 s on 16 vCPUs (AMD EPYC).", "CCSD(T) in a triple-zeta basis, and MP2 in a quadruple-zeta one, in the DFT code (3 atoms): 6 s on 4 vCPUs (AMD EPYC).", "CCSD(T) in a triple-zeta basis, and MP2 in a quadruple-zeta one, in the DFT code (13 atoms): 22 s on 8 vCPUs (AMD EPYC).", "PBE0-D3(BJ) single points of the two unrelaxed fragments, in the DFT code (3 atoms): 10 s on 4 vCPUs (AMD EPYC)."]}